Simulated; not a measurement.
{"formula": "Mg6AuSn2", "space_group": "Immm", "property": "Mössbauer parameters", "of": {"nucleus": "119Sn"}, "method": {"name": "r²SCAN", "program": "dft", "known_error": "In our tests its isomer shifts missed 27 measured ones by 0.12 mm/s on average, and its splittings were typically a quarter off, and too large for tin(II)."}, "notes": ["The parameters are for atoms at rest. Velocities are for the γ ray of 23.87 keV. The splitting has the sign of eQVzz, for the excited level's tabulated quadrupole moment Q of −132 mb (Stone, IAEA, INDC(NDS)-0833, 2021).", "The isomer shift is against CaSnO₃ or SnO₂, from the density at the nucleus by a straight line that is fitted to the measured shifts of 27 sites. How well it ranks similar crystals hasn't been tested.", "Spin–orbit coupling is left out, which can move the gradients at and beside Au and Sn. In our tests it moved some heavy elements' by next to nothing, and Bi's in Bi₂Se₃ by over half."], "structure": {"cell": {"a": 4.686, "b": 6.696, "c": 14.071}, "sites": [["Mg", "4g", 0, 0.2276, 0], ["Mg", "8l", 0, 0.2592, 0.3423], ["Au", "2b", 0, 0.5, 0.5], ["Sn", "4j", 0.5, 0, 0.3332]], "relaxed_in": "r²SCAN", "starting_structure": "a calculated one from the Alexandria database"}, "values": {"sites": {"Sn": {"isomer_shift_mm_per_s": 1.9, "quadrupole_splitting_mm_per_s": 0.54, "Vzz_1e21_V_per_m2": -5.95, "asymmetry": 0.75, "Vzz_axis": "along a"}}}, "ground_state": {"method": "r²SCAN", "program": "dft", "energy_above_hull_meV_per_atom": 58, "magnetic_order": "none"}, "notes_on_the_results": {"notes": ["By Löwdin's projections, Sn's valence shell holds 1.75 s and 4.47 p electrons, of which the p orbital along the axis of Vzz holds 1.54 electrons, and the two across it 1.47 each on average. These counts move charge from anions to cations, so they compare only between sites with like neighbours, and to about 0.03 electron. In our tests an imbalance of under 0.2 electron followed the gradient poorly. In a few test crystals an s electron was worth about +3.6 mm/s of shift, and a p electron −0.4."]}, "run_times": {"this_property": ["r²SCAN single point with electric field gradients, 2 runs (9 atoms): 12 s (960 k-points) and 22 s (1,728 k-points) on 16 vCPUs (AMD EPYC).", "r²SCAN single point (9 atoms, 432 k-points): 23 s on 4 vCPUs (AMD EPYC).", "Together these used 11 vCPU-minutes."]}}